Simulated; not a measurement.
{"formula": "Ce3Ru2In3", "space_group": "C2/m", "property": "magnetic ground state among collinear orders", "method": {"name": "r²SCAN", "program": "dft", "known_error": "On compounds of Ce, Yb and the actinides in our tests, it told rightly whether a magnet has a net moment or is an antiferromagnet in 29 of 41, and gave moments to 30 of 43 that have no magnetic order."}, "notes": ["The moments are spins alone, and a site's is that within a sphere whose radius is about 0.4 of its atom's shortest bond.", "A label such as Ce1 counts that element's sites, in the structure's order.", "The polarisation is averaged over about 0.1 eV.", "r²SCAN leaves the 4f electron of trivalent Ce at the Fermi level, which can make an insulator a metal. A partly filled 4f shell has several states in r²SCAN, and a calculation can end in one that is up to 0.1 eV per atom above the lowest.", "r²SCAN can give a metal moments that are too large, or that the real one lacks, and can choose the wrong order.", "The moment on Ce is the spin alone, without the orbital moment, which opposes the spin and is usually larger."], "caution": "Some of these results are doubtful; see the notes after them.", "values": {"magnetic_order": "ferromagnetic", "kind_of_order_is_decided_in_this_method": false, "net_moment_μB_per_formula_unit": 1.21, "magnetisation_T": 0.071, "site_moments_μB": {"Ce1": 1.02, "Ce2": 0.05}, "spin_polarisation_at_fermi_level_percent": 16, "list_of_orders": [{"order": "spins opposed in all of the Ce1–Ce1 pairs at 4.87 Å, none at 4.92 Å and half at 8.62 Å", "energy_meV_per_magnetic_atom": -4.0}, {"order": "spins opposed in none of the Ce1–Ce1 pairs at 4.87 Å, all at 4.92 Å and none at 8.62 Å", "energy_meV_per_magnetic_atom": -2.3}, {"order": "spins opposed in none of the Ce1–Ce1 pairs at 4.87 Å, all at 4.92 Å and all at 8.62 Å", "energy_meV_per_magnetic_atom": -1.9}, {"order": "parallel spins", "energy_meV_per_magnetic_atom": 0}]}, "structure": {"cell": {"a": 16.544, "b": 4.868, "c": 4.923, "beta": 95.93}, "sites": [["Ce", "2a", 0, 0, 0], ["Ce", "4i", 0.1733, 0, 0.5638], ["Ru", "4i", 0.2098, 0, 0.138], ["In", "2d", 0, 0.5, 0.5], ["In", "4i", 0.3668, 0, 0.9695]], "relaxed_in": "r²SCAN", "starting_structure": "a calculated one from the Materials Project"}, "ground_state": {"method": "r²SCAN", "program": "dft", "energy_above_hull_meV_per_atom": 1}, "notes_on_the_results": {"notes": ["By their coarse meshes of k-points, the list's energies can be several meV off.", "The magnetic order is undecided, since the lowest states are too close to rank with confidence. One of them has opposed spins and no net moment, and the values are for another.", "This is the lowest state found from seven collinear starts. The list's distances and energies, per magnetic atom, are from rougher runs with fewer k-points, on the structure relaxed from parallel spins. With the full k-points, and relaxed only where that promised a gain, the best other state lies 0.8 meV per magnetic atom higher. The list leaves out further states, from +1.6 up. The atoms that count as magnetic here are 1/3 of the Ce."]}}